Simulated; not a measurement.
{"formula": "Sm2AlGe3", "space_group": "Pnma", "property": "electric field gradients and quadrupole couplings", "method": {"name": "r²SCAN", "program": "our DFT code", "known_error": "In our tests on 74 crystals, 83 quadrupole couplings of various elements lay typically 10% from the measured ones, and within 25% four times in five, though small ones can be far off."}, "notes": ["The gradients are for atoms at rest. Vzz is the tensor's principal value of largest size. A coupling is the size of eQVzz/h, for the isotope's tabulated quadrupole moment Q (Stone, IAEA, INDC(NDS)-0833, 2021). A site's number counts its element's sites in the structure's order.", "In our tests on five metals of lanthanides with 4f in the core, each relaxed in both codes, our DFT code's and VASP's gradients at atoms other than the lanthanide and Pt differed by up to a quarter, and small ones and their asymmetries by more.", "Any hyperfine field from the 4f moments of Sm is left out.", "The remaining notes are on the crystal's structure and ground state.", "Sm is calculated as trivalent, with its 4f electrons held in the core, so their moment and levels are left out. Its PAW file is pslibrary's, regenerated with an added f projector that was set by agreement with VASP."], "caution": "Some of these results are doubtful; see the notes after them.", "values": {"sites": {"Sm1": {"Vzz_1e21_V_per_m2": null}, "Sm2": {"Vzz_1e21_V_per_m2": null}, "Al": {"Vzz_1e21_V_per_m2": 0.9, "asymmetry": 0.15, "Vzz_axis": "at 89° to its shortest bond (to Ge)", "isotope": "27Al", "quadrupole_coupling_size_MHz": 3.18, "highest_NQR_line_MHz": 0.95}, "Ge1": {"Vzz_1e21_V_per_m2": -13.2, "asymmetry": 0.23, "isotope": "73Ge", "quadrupole_coupling_size_MHz": 62.3, "highest_NQR_line_MHz": 10.3}, "Ge2": {"Vzz_1e21_V_per_m2": -10.8, "asymmetry": 0.24, "isotope": "73Ge", "quadrupole_coupling_size_MHz": 51.3, "highest_NQR_line_MHz": 8.51}, "Ge3": {"Vzz_1e21_V_per_m2": -2.05, "asymmetry": 0.1, "isotope": "73Ge", "quadrupole_coupling_size_MHz": 9.73, "highest_NQR_line_MHz": 1.62}}}, "structure": {"cell": {"a": 6.85, "b": 4.29, "c": 17.998}, "sites": [["Sm", "4c", 0.1687, 0.25, 0.0855], ["Sm", "4c", 0.1799, 0.25, 0.2972], ["Al", "4c", 0.4509, 0.25, 0.9379], ["Ge", "4c", 0.0163, 0.25, 0.8201], ["Ge", "4c", 0.1358, 0.25, 0.6865], ["Ge", "4c", 0.2405, 0.25, 0.4658]], "relaxed_in": "r²SCAN", "starting_structure": "a calculated one from the Materials Project"}, "ground_state": {"method": "r²SCAN", "program": "our DFT code", "energy_above_hull_meV_per_atom": 5, "magnetic_order_without_4f_moments": "none"}, "notes_on_the_results": {"notes": ["In 10²¹ V/m², Vzz comes out as +3.55 (asymmetry 0.98) at Sm1 and −3.64 (asymmetry 0.50) at Sm2. That isn't given as a value, since the 4f electrons are frozen as a round shell, which leaves out their own gradient.", "Among the atoms of Al, Vzz lies along 2 different directions.", "By Löwdin's projections, Al's p orbital along the axis of Vzz holds 0.64 electrons, and the two across it 0.68 each on average. These counts move charge from anions to cations, so they compare only between sites with like neighbours, and to about 0.03 electron. In our tests an imbalance of under 0.2 electron followed the gradient poorly.", "At Ge1, Ge2 and Ge3, a coarser mesh of k-points may change the gradient by up to a quarter, or by 0.04 × 10²¹ V/m² where it is small.", "Where the asymmetry is near 1, Vzz's sign and axis say little."]}, "run_times": {"this_property": ["Our DFT code, r²SCAN single point with electric field gradients, 2 runs (24 atoms): 21 s (160 k-points) and 38 s (384 k-points) on 16 vCPUs (AMD EPYC).", "Our DFT code, r²SCAN single point (24 atoms, 160 k-points): 33 s on 16 vCPUs (AMD EPYC).", "Together these used 25 vCPU-minutes."]}}